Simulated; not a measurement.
{"formula": "Fe4Ir", "space_group": "I4/m", "property": "surface energy and work function", "of": {"face": "(1 0 1)", "termination": "Fe, with Fe at 0.54 Å and Ir at 1.06 Å beneath it as cut"}, "method": {"name": "r²SCAN on a slab", "program": "dft", "known_error": "In our r²SCAN tests on four faces of Fe and Ni, work functions were 0.25 to 1.0 eV too low, and Fe's mean surface energy matched measurement; other magnets' are untested."}, "notes": ["The slab was started in the crystal's magnetic order, and no other was tried at the face.", "The surface stress is rough: in our test on one face of a metal, it went from 0.8 to 1.9 N/m with the mesh and the thickness.", "The moments are sizes, for each element's outermost atoms, however deep those lie. Each is within a sphere whose radius is about 0.4 of its atom's shortest bond, so a change in that bond at the face changes the value by that alone.", "The cut breaks 55.5 Fe–Fe (2.50 to 2.98 Å), 17.1 Fe–Ir (2.56 Å) and 4.3 Ir–Ir (2.91 Å) bonds per nm², for the two new faces together.", "The slab is bare and stoichiometric. A learned potential (PET-OMat) chose its cut and starting positions, from which r²SCAN relaxed it. A reconstruction may have been missed, and no other thickness was tried.", "The values leave out spin–orbit coupling.", "The remaining notes are on the crystal's structure and ground state.", "r²SCAN puts the magnetic metals Cr, Fe and Co too low in energy beside many of their compounds, so one that has been made can seem unstable, most of all where that element is among its competing phases.", "The magnetic orders were compared without spin–orbit coupling, which is strong on Ir, and can change which is lowest.", "r²SCAN can give a metal moments that are too large, or that the real one lacks, and can choose the wrong order."], "values": {"surface_energy_J_per_m2": 2.64, "work_function_eV": 4.2, "tensile_surface_stress_averaged_over_directions_N_per_m": 3.2, "outer_atoms_move_out_from_slab_middle_A": {"Fe": -0.1}, "moment_within_spheres_of_topmost_atoms_μB": {"Fe": 3.17, "Ir": 0.76}, "their_moment_within_spheres_in_the_crystal_μB": {"Fe": 2.94, "Ir": 0.78}}, "structure": {"cell": {"a": 6.541, "c": 2.91}, "sites": [["Fe", "8h", 0.1946, 0.3977, 0], ["Ir", "2a", 0, 0, 0]], "relaxed_in": "r²SCAN", "starting_structure": "a calculated one from the Alexandria database", "slab": {"atoms": 20, "thickness_A": 10.6, "surface_cell": {"a": 4.85, "b": 4.85, "gamma": 84.8}}}, "ground_state": {"method": "r²SCAN", "program": "dft", "energy_above_hull_meV_per_atom": 5, "magnetic_order": "ferromagnetic"}, "run_times": {"this_property": ["The learned potential PET-OMat, first guess at the structure, which DFT may not use (5 atoms): 7 s on 4 vCPUs (Intel Xeon).", "The learned potential PET-OMat, screening and relaxations of candidate slabs, 4 runs (at most 96 atoms): from 25 s (1 face) to 63 s (15 faces) on 16 vCPUs, summing to 2.5 min.", "r²SCAN relaxation in a fixed cell (20 atoms, 78 k-points, spin-polarised, cell with vacuum, 5 steps): 5 s on one H100 GPU.", "r²SCAN relaxation in a fixed cell, 2 runs (spin-polarised, cell with vacuum, 5 steps): 46 s (15 atoms, 104 k-points) and 82 s (20 atoms, 64 k-points) on 16 vCPUs (AMD EPYC).", "r²SCAN single point, 3 runs (spin-polarised): from 2.0 min (5 atoms, 3,420 k-points) to 3.8 min (5 atoms, 5,415 k-points) on 4 vCPUs (AMD EPYC), summing to 8.1 min.", "r²SCAN single point, 3 runs (spin-polarised): from 32 s (5 atoms, 3,600 k-points) to 84 s (20 atoms, 144 k-points, cell with vacuum) on 16 vCPUs (AMD EPYC), summing to 2.8 min.", "Together these used 2.5 vCPU-hours and 5 s of an H100.", "These runs were for 3 cuts of its faces together."]}}